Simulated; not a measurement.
{"formula": "Ba2NpF8", "space_group": "C2/m", "property": "refractive index and optical absorption", "method": {"name": "r²SCAN by independent particles, moved to HSE06's gap, without excitons, local fields, phonons or spin–orbit coupling", "program": "dft", "known_error": "We have no test on magnets, and in our tests on 54 other crystals with direct gaps over 1.2 eV, it missed the refractive index measured below the gap by 3% on average."}, "notes": ["Spin–orbit coupling, which is left out, splits a partly filled f shell, and may change the gap and this spectrum markedly.", "The onsets share the error of HSE06's gap. We have no test on such magnets, and in our tests on four magnetic dioxides of actinides HSE06 missed the measured gap by 0.3 eV on average.", "Coordinates of k are in the reciprocal axes of the conventional cell.", "The remaining notes are on the crystal's structure and ground state.", "A partly filled 5f shell has several states in r²SCAN, and a calculation can end in one that is up to 0.1 eV per atom above the lowest, with another gap and another ranking of the magnetic orders.", "The ground state's moments on neptunium are the spins alone, without the orbital moments that spin–orbit coupling brings. The real moments on neptunium, and their order, may be quite different, or they may vanish.", "r²SCAN puts the filled 5f levels of neptunium too high and the empty ones too low, so the real gap may be much wider than r²SCAN's, as it was by 1.5 to 2 eV in our tests of three dioxides.", "r²SCAN can choose the wrong magnetic order, or give one to a crystal that really has none."], "caution": "Some of these results are doubtful; see the notes after them.", "values": {"refractive_index_at_long_wavelengths": 1.58, "electronic_permittivity": 2.49, "refractive_index_at_589_nm": 1.59, "refractive_index_at_589_nm_by_polarisation": {"along b": 1.58, "at 43° from a": 1.59, "at 23° from c": 1.59}, "birefringence_at_long_wavelengths": 0.013, "birefringence_at_589_nm": 0.013, "abbe_number": 82, "onset_of_direct_absorption_at_1_per_μm_eV": 4.57, "onset_above_band_gap_eV": 0.59, "onset_of_direct_absorption_at_10_per_μm_eV": 7.42, "direct_absorption_at_589_nm_per_μm": 0, "efficiency_of_an_ideal_solar_cell_0.5_μm_thick_by_direct_absorption_percent": 0.0}, "structure": {"cell": {"a": 15.279, "b": 4.219, "c": 5.658, "beta": 110.03}, "sites": [["Ba", "4i", 0.3239, 0, 0.3179], ["Np", "2a", 0, 0, 0], ["F", "4i", 0.0946, 0, 0.3864], ["F", "4i", 0.132, 0, 0.9271], ["F", "4i", 0.2834, 0, 0.7391], ["F", "4i", 0.487, 0, 0.2008]], "relaxed_in": "r²SCAN", "starting_structure": "a calculated one from the Alexandria database"}, "ground_state": {"method": "r²SCAN", "program": "dft", "energy_above_hull_meV_per_atom": 1, "magnetic_order": "ferromagnetic", "kind_of_order_is_decided_in_this_method": false}, "notes_on_the_results": {"notes": ["Every transition is moved up by 2.43 eV, which makes the least direct gap 3.99 eV, as in HSE06. That is also its band gap.", "The transition across r²SCAN's least direct gap, at the zone-boundary point k = (0.5, 0.5, −0.5), is forbidden or nearly so: its Kane energy 2|p|²/m is under 0.01 eV. No transition at that point up to 3.0 eV higher has a mean Kane energy of 1 eV.", "Direct absorption that is under 1 per μm, but can still matter in a thick piece, begins at the least direct gap of 3.99 eV.", "Some polarisation reaches 1 per μm at 4.41 eV, but from 4.71 to 6.21 eV none does, and only at 6.30 eV do they all. The first polarisation lies along b and the last at 32° from c, 90° apart. In between, the strongest absorption falls back to 0.00 per μm, at 4.86 eV.", "Up to 11 eV, the mean ε₂, smoothed by 0.1 eV, has peaks of 0.20 at 6.5 eV, 0.48 at 7.7 eV, 1.2 at 9.0 eV and 1.2 at 10.8 eV.", "The shift exceeds the gap that it corrects, so the strength of the absorption near the edge is uncertain. Where that absorption is strong, the index is uncertain too, even at long wavelengths. In a magnet one shift for all transitions is crude, and those within an ion's own shell, which colour many such crystals, are missing. With Np, spin–orbit coupling could lower the edge by anything from almost nothing to about 1.2 eV, and no value from this spectrum is corrected for that. If p, d or f levels of Np form a band edge, spin–orbit coupling mixes them, which can brighten a weak or forbidden transition, though not one that parity forbids, and can shrink the spread between polarisations. r²SCAN misplaces the f levels of Np, so the transitions from or to them are unreliable.", "A weaker band lies below the main absorption, and the onset at 1 per μm may be either's.", "The remaining notes are on the crystal's structure and ground state.", "The magnetic order is undecided, since the lowest states are too close to rank with confidence."]}, "run_times": {"this_property": ["HSE06 single point with band energies, 2 runs (11 atoms, 48 k-points, bands at 5 k-points, spin-polarised): 1.9 to 4.2 min each on 16 vCPUs.", "PBEsol+U single point, 2 runs (11 atoms, 15 k-points, spin-polarised): 7 to 9 s each on 4 vCPUs (Intel Xeon).", "PBEsol+U search for the lowest filling of the orbitals (11 atoms, 15 k-points, spin-polarised, light settings): 21 s on 4 vCPUs (Intel Xeon).", "r²SCAN single point with independent-particle optics, 2 runs (11 atoms, 240 k-points, spin-polarised): 46 s (1 k-point for the optics, 39 empty bands) and 7.8 min (58 empty bands, k·p interpolation between the k-points) on 16 vCPUs (Intel Xeon).", "Together these used 4.0 vCPU-hours."]}}